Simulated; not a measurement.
{"formula": "HfSn(BO3)2", "space_group": "R-3", "property": "Mössbauer parameters", "of": {"nucleus": "119Sn"}, "method": {"name": "r²SCAN", "program": "dft", "known_error": "In our tests its isomer shifts missed 27 measured ones by 0.12 mm/s on average, and its splittings were typically a quarter off, and too large for tin(II)."}, "notes": ["The parameters are for atoms at rest. Velocities are for the γ ray of 23.87 keV. The splitting has the sign of eQVzz, for the excited level's tabulated quadrupole moment Q of −132 mb (Stone, IAEA, INDC(NDS)-0833, 2021).", "The isomer shift is against CaSnO₃ or SnO₂, from the density at the nucleus by a straight line that is fitted to the measured shifts of 27 sites. How well it ranks similar crystals hasn't been tested.", "Spin–orbit coupling is left out, which can move the gradients at and beside Hf and Sn. In our tests it moved some heavy elements' by next to nothing, and Bi's in Bi₂Se₃ by over half.", "The remaining notes are on the crystal's structure and ground state.", "The gap in r²SCAN is typically 20 to 30% too narrow, by our tests."], "values": {"sites": {"Sn": {"isomer_shift_mm_per_s": 4.57, "quadrupole_splitting_mm_per_s": 0.21, "Vzz_1e21_V_per_m2": -2.49, "asymmetry": 0, "Vzz_axis": "along c"}}}, "structure": {"cell": {"a": 5.029, "c": 16.495}, "sites": [["Hf", "3a", 0, 0, 0], ["Sn", "3b", 0, 0, 0.5], ["B", "6c", 0, 0, 0.2599], ["O", "18f", 0.0368, 0.4246, 0.4076]], "relaxed_in": "r²SCAN", "starting_structure": "a guess, made by putting other elements into a structure that a learned potential had relaxed, and scaling its cell"}, "ground_state": {"method": "r²SCAN", "program": "dft", "energy_above_hull_meV_per_atom": 68, "magnetic_order": "none"}, "notes_on_the_results": {"notes": ["By Löwdin's projections, Sn's valence shell holds 1.93 s and 0.97 p electrons, of which the p orbital along the axis of Vzz holds 0.35 electrons, and the two across it 0.31 each on average. These counts move charge from anions to cations, so they compare only between sites with like neighbours, and to about 0.03 electron. In our tests an imbalance of under 0.2 electron followed the gradient poorly. In a few test crystals an s electron was worth about +3.6 mm/s of shift, and a p electron −0.4."]}, "run_times": {"this_property": ["r²SCAN single point with electric field gradients (10 atoms, 400 k-points): 11 s on 4 vCPUs (AMD EPYC).", "r²SCAN single point (10 atoms, 400 k-points): 14 s on 4 vCPUs (AMD EPYC).", "Together these used 1.7 vCPU-minutes."]}}